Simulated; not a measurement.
{"material": "amorphous Sc₁O₁.₀₉N₀.₂₇ on GaN", "family": "amorphous insulators on GaN and silicon carbide", "design": {"channel": "GaN", "host": "Sc", "guest": "Sc", "share": 0.5, "nitrogen": 0.2}, "what": "one cell of amorphous Sc₁O₁.₀₉N₀.₂₇", "formula": "Sc47N13O51", "method": "Quenched from the melt with the learned potential PET-MAD, which also gave the vibrations, and relaxed with its cell in r²SCAN (our DFT code). The gap with vibrations is from one snapshot, so its difference from the gap at rest is noisy. A gap is at Γ. It passes over one filled level for every 20 anions, and up to as many empty ones that are spread over fewer than ten atoms. Our DFT code is version 0.2.0, and VASP is version 6.6.1, in our patched build r10. PET-MAD gives forces in two ways, as the gradient of its energy and by a quicker direct prediction, which needn't agree with it. This cell was quenched with the gradient, and the glasses in the method's own check against measurements with the direct forces. The optical permittivity is from r²SCAN in VASP.", "check_against_measurements": {"summary": "Barriers for holes were compared with 18 photoemission values from three groups, mostly of simple oxides on GaN. A change of insulator within one group's values was 0.63 eV off, against 1.03 eV for predicting no change, but among the metal oxides alone it was hardly better than predicting no change. Barriers for electrons failed the same check (1.6 eV off, no better than no change), and oxynitrides, the interface's own dipole and the other properties are unchecked.", "properties": {"barrier for holes": {"bar": "missed, with an error in a change of 0.63 eV, where 0.5 was allowed and predicting no change gives 1.03", "least_change_taken_as_resolved": "0.65 eV"}}, "failed": {"barrier for electrons": "an error in a change of 1.63 eV, against a bar of 0.50 and 1.60 for predicting no change"}}, "known_limit": "Against 12 measured cases on GaN and SiC, ten of this method's conduction edges were within about 0.8 eV, as often high as low. MgO's was about 3 eV too low, and that of an oxide of Al and Ti 1.5 eV too high. So a change in the barrier for electrons between insulators was no better than predicting none.", "caveats": ["By our own rule, a cell is partly crystallised if its cations' strongest Bragg peak is over half a perfect crystal's. Glassy ones have 0.15 to 0.4 of it, and some lie between.", "The hybrid's gaps of these glasses can miss those of real films by about 2 eV either way. Silica's is 9.9 eV against a measured 8.9 (Afanas'ev and Stesmans, 2000), and MgO's barriers on GaN are 2.3 eV for holes and 0.1 for electrons, against a measured 1.2 and 2.8 (Supardan and colleagues, 2019)."], "quench_ps": 14.1, "partly_crystallised": false, "density_g_cm3": 3.606, "optical_permittivity_zz": 4.706, "gap_ev": {"r2scan": 3.383, "hse06": 4.378, "dielectric_dependent_pbe0": 4.809, "dielectric_dependent_pbe0_with_vibrations": 4.509}, "cations": {"Sc": {"anions_around": 5.447, "median_bond_angstrom": 2.111}}, "largest_force_left_ev_angstrom": 0.048, "structure_from_learned_potential": {"lattice_angstrom": [[11.289, 0.0, 0.0], [0.0, 11.289, 0.0], [0.0, 0.0, 11.289]], "sites_fractional": [["Sc", 0.6857, 0.8717, 0.5928], ["O", 0.5501, 0.3162, 0.5495], ["O", 0.9326, 0.5021, 0.1721], ["Sc", 0.9385, 0.1803, 0.5651], ["Sc", 0.1081, 0.9517, 0.7061], ["Sc", 0.628, 0.5446, 0.6922], ["O", 0.0152, 0.0708, 0.0757], ["Sc", 0.9964, 0.6713, 0.2249], ["Sc", 0.9613, 0.3876, 0.0354], ["O", 0.2132, 0.0181, 0.1749], ["Sc", 0.3069, 0.5633, 0.7569], ["O", 0.1764, 0.5154, 0.6453], ["Sc", 0.7779, 0.1264, 0.3516], ["Sc", 0.0593, 0.1084, 0.2504], ["Sc", 0.593, 0.5378, 0.9584], ["Sc", 0.4507, 0.3378, 0.6955], ["O", 0.4433, 0.9525, 0.7763], ["Sc", 0.3625, 0.8267, 0.5828], ["Sc", 0.621, 0.1323, 0.583], ["O", 0.156, 0.0919, 0.819], ["O", 0.9155, 0.3986, 0.8574], ["O", 0.3048, 0.2424, 0.6284], ["N", 0.7724, 0.2322, 0.59], ["Sc", 0.2363, 0.3759, 0.2779], ["O", 0.2696, 0.989, 0.6297], ["O", 0.7599, 0.9653, 0.9444], ["Sc", 0.2858, 0.0864, 0.4737], ["O", 0.5313, 0.8161, 0.5251], ["O", 0.8324, 0.2812, 0.084], ["N", 0.0975, 0.7564, 0.3511], ["O", 0.2503, 0.5161, 0.16], ["O", 0.0986, 0.8026, 0.5939], ["N", 0.6869, 0.0012, 0.4537], ["Sc", 0.4032, 0.8152, 0.8807], ["Sc", 0.7747, 0.8653, 0.3311], ["Sc", 0.4523, 0.2538, 0.9528], ["O", 0.3454, 0.9222, 0.4149], ["Sc", 0.0429, 0.2385, 0.8253], ["N", 0.0366, 0.3062, 0.6509], ["O", 0.6243, 0.4345, 0.1092], ["Sc", 0.5197, 0.9597, 0.3813], ["O", 0.4901, 0.0736, 0.2307], ["O", 0.596, 0.1548, 0.0052], ["N", 0.3833, 0.3205, 0.1102], ["Sc", 0.7405, 0.5611, 0.2083], ["Sc", 0.8176, 0.6237, 0.4613], ["Sc", 0.2339, 0.8708, 0.29], ["O", 0.9103, 0.9788, 0.3209], ["Sc", 0.2565, 0.4272, 0.9953], ["O", 0.6128, 0.6571, 0.8248], ["Sc", 0.9709, 0.3819, 0.3193], ["O", 0.7471, 0.0871, 0.1781], ["O", 0.6157, 0.4038, 0.817], ["Sc", 0.7794, 0.3139, 0.7717], ["N", 0.9989, 0.8746, 0.8225], ["O", 0.6973, 0.6601, 0.0541], ["Sc", 0.1768, 0.0075, 0.9912], ["O", 0.677, 0.0152, 0.708], ["O", 0.6143, 0.8698, 0.245], ["N", 0.5515, 0.8714, 0.9877], ["O", 0.3548, 0.777, 0.1993], ["N", 0.2939, 0.2158, 0.3411], ["O", 0.9401, 0.2128, 0.3837], ["Sc", 0.6662, 0.2635, 0.15], ["N", 0.8794, 0.1605, 0.8413], ["O", 0.3445, 0.7303, 0.7333], ["O", 0.983, 0.6321, 0.801], ["Sc", 0.5246, 0.741, 0.1407], ["O", 0.9632, 0.0081, 0.6131], ["Sc", 0.7121, 0.3721, 0.4878], ["Sc", 0.8531, 0.9874, 0.7851], ["Sc", 0.8551, 0.1088, 0.0212], ["Sc", 0.4758, 0.2652, 0.389], ["N", 0.8262, 0.6971, 0.2892], ["O", 0.8328, 0.8044, 0.5072], ["Sc", 0.1807, 0.3589, 0.5644], ["Sc", 0.3314, 0.0951, 0.7611], ["O", 0.4069, 0.4424, 0.3591], ["Sc", 0.088, 0.7378, 0.9073], ["O", 0.451, 0.5134, 0.6488], ["Sc", 0.3419, 0.1468, 0.1726], ["O", 0.0807, 0.2953, 0.2083], ["O", 0.7914, 0.4648, 0.6585], ["O", 0.3593, 0.3863, 0.8498], ["Sc", 0.5818, 0.0285, 0.8593], ["Sc", 0.1409, 0.648, 0.4962], ["O", 0.6457, 0.5736, 0.5118], ["Sc", 0.2659, 0.6799, 0.0777], ["O", 0.1202, 0.4445, 0.4058], ["N", 0.6557, 0.2691, 0.3333], ["Sc", 0.4536, 0.4846, 0.179], ["O", 0.3404, 0.1147, 0.9666], ["O", 0.077, 0.7149, 0.0811], ["O", 0.4686, 0.1058, 0.4848], ["O", 0.4985, 0.1805, 0.7759], ["Sc", 0.974, 0.4874, 0.7017], ["O", 0.3214, 0.6766, 0.4864], ["O", 0.7738, 0.8098, 0.7429], ["O", 0.1143, 0.3308, 0.9634], ["Sc", 0.6052, 0.9978, 0.1153], ["Sc", 0.9366, 0.7535, 0.686], ["Sc", 0.4744, 0.5907, 0.4452], ["O", 0.9654, 0.6065, 0.5594], ["O", 0.5598, 0.6098, 0.2725], ["O", 0.8194, 0.465, 0.3745], ["Sc", 0.7038, 0.7851, 0.9205], ["O", 0.2152, 0.5853, 0.9139], ["N", 0.4433, 0.6072, 0.0338], ["N", 0.242, 0.843, 0.954], ["O", 0.1305, 0.0159, 0.3982], ["Sc", 0.0121, 0.8938, 0.4499]]}, "structure_after_r2scan": {"lattice_angstrom": [[11.361, 0.178, 0.055], [0.178, 11.319, 0.046], [0.055, 0.046, 11.143]], "sites_fractional": [["Sc", 0.6867, 0.8737, 0.595], ["O", 0.5463, 0.3152, 0.5446], ["O", 0.9321, 0.5001, 0.17], ["Sc", 0.9385, 0.181, 0.5644], ["Sc", 0.1083, 0.9495, 0.7077], ["Sc", 0.6249, 0.5458, 0.6921], ["O", 0.0182, 0.0718, 0.0769], ["Sc", 0.0004, 0.6663, 0.2271], ["Sc", 0.9645, 0.3797, 0.04], ["O", 0.2161, 0.0188, 0.1777], ["Sc", 0.3069, 0.5645, 0.7535], ["O", 0.1795, 0.5117, 0.6429], ["Sc", 0.78, 0.1261, 0.3505], ["Sc", 0.0609, 0.1103, 0.2517], ["Sc", 0.5936, 0.541, 0.9584], ["Sc", 0.4458, 0.3362, 0.6913], ["O", 0.4454, 0.9521, 0.78], ["Sc", 0.3651, 0.8262, 0.5818], ["Sc", 0.6214, 0.1348, 0.5821], ["O", 0.1562, 0.0887, 0.8206], ["O", 0.9152, 0.395, 0.859], ["O", 0.3028, 0.2418, 0.6303], ["N", 0.7709, 0.2342, 0.589], ["Sc", 0.2355, 0.3771, 0.2724], ["O", 0.2704, 0.9859, 0.6319], ["O", 0.7574, 0.9658, 0.9459], ["Sc", 0.2854, 0.0857, 0.4754], ["O", 0.5344, 0.8231, 0.5294], ["O", 0.8342, 0.2762, 0.0856], ["N", 0.0978, 0.7572, 0.3515], ["O", 0.2482, 0.5208, 0.1577], ["O", 0.0989, 0.8002, 0.5966], ["N", 0.6886, 0.0031, 0.4541], ["Sc", 0.4096, 0.8103, 0.8819], ["Sc", 0.7785, 0.8653, 0.3299], ["Sc", 0.4491, 0.2549, 0.9532], ["O", 0.3482, 0.9241, 0.4139], ["Sc", 0.043, 0.2368, 0.824], ["N", 0.0357, 0.305, 0.6465], ["O", 0.62, 0.4331, 0.1068], ["Sc", 0.5218, 0.9612, 0.3848], ["O", 0.4915, 0.0804, 0.234], ["O", 0.5942, 0.1565, 0.0054], ["N", 0.3789, 0.3217, 0.1131], ["Sc", 0.7417, 0.5608, 0.2094], ["Sc", 0.8168, 0.621, 0.4654], ["Sc", 0.2345, 0.8712, 0.2941], ["O", 0.9118, 0.9786, 0.3206], ["Sc", 0.252, 0.4303, 0.993], ["O", 0.6067, 0.6634, 0.8232], ["Sc", 0.9709, 0.3814, 0.3196], ["O", 0.7475, 0.0828, 0.1782], ["O", 0.6177, 0.4065, 0.8166], ["Sc", 0.7803, 0.3167, 0.7719], ["N", 0.9969, 0.8738, 0.8227], ["O", 0.6974, 0.6573, 0.0529], ["Sc", 0.1806, 0.0069, 0.9937], ["O", 0.678, 0.0177, 0.7089], ["O", 0.6155, 0.8691, 0.2476], ["N", 0.5522, 0.8721, 0.9914], ["O", 0.3548, 0.778, 0.2002], ["N", 0.2884, 0.2171, 0.3441], ["O", 0.9411, 0.2121, 0.3808], ["Sc", 0.6671, 0.2626, 0.146], ["N", 0.8812, 0.1592, 0.8407], ["O", 0.3471, 0.73, 0.7335], ["O", 0.9865, 0.6301, 0.803], ["Sc", 0.524, 0.743, 0.1456], ["O", 0.9632, 0.0087, 0.6138], ["Sc", 0.7067, 0.3732, 0.484], ["Sc", 0.8518, 0.9888, 0.7836], ["Sc", 0.857, 0.1032, 0.0219], ["Sc", 0.4743, 0.2609, 0.384], ["N", 0.8273, 0.6946, 0.2892], ["O", 0.833, 0.8031, 0.5069], ["Sc", 0.1793, 0.3579, 0.5591], ["Sc", 0.3306, 0.0939, 0.7618], ["O", 0.4018, 0.4397, 0.3572], ["Sc", 0.0891, 0.7371, 0.9076], ["O", 0.4512, 0.5129, 0.6439], ["Sc", 0.3408, 0.146, 0.172], ["O", 0.0796, 0.2968, 0.202], ["O", 0.7926, 0.4691, 0.6582], ["O", 0.3622, 0.3923, 0.8498], ["Sc", 0.5801, 0.029, 0.8602], ["Sc", 0.1426, 0.6489, 0.4977], ["O", 0.6432, 0.57, 0.5094], ["Sc", 0.2672, 0.6848, 0.0776], ["O", 0.1167, 0.4467, 0.4007], ["N", 0.6551, 0.2686, 0.3314], ["Sc", 0.4515, 0.4866, 0.1775], ["O", 0.3398, 0.1167, 0.9688], ["O", 0.075, 0.7187, 0.0826], ["O", 0.4668, 0.1064, 0.4875], ["O", 0.4959, 0.1811, 0.7753], ["Sc", 0.9732, 0.4864, 0.7033], ["O", 0.3229, 0.6784, 0.4855], ["O", 0.7755, 0.8092, 0.7453], ["O", 0.1179, 0.3311, 0.9573], ["Sc", 0.6074, 0.9982, 0.1169], ["Sc", 0.9381, 0.7522, 0.6873], ["Sc", 0.4704, 0.5804, 0.4471], ["O", 0.9671, 0.6057, 0.559], ["O", 0.5576, 0.6056, 0.2731], ["O", 0.8178, 0.4643, 0.3736], ["Sc", 0.7038, 0.7845, 0.9203], ["O", 0.2161, 0.5886, 0.9121], ["N", 0.4432, 0.6149, 0.0324], ["N", 0.2436, 0.8416, 0.9526], ["O", 0.13, 0.0153, 0.4022], ["Sc", 0.0114, 0.8954, 0.4516]]}, "run_times": ["r²SCAN and HSE06 on the channel's crystal in our DFT code (4 atoms): 11 s on 16 vCPUs (Intel Xeon).", "melt and quench of the insulator on the channel with PET-MAD, 10 runs (292 atoms): 821 to 1,884 s each on 16 vCPUs (AMD EPYC, Intel Xeon).", "r²SCAN relaxation of the stack in our DFT code, 10 runs (382 atoms): 404 to 891 s each on 16 vCPUs (AMD EPYC, Intel Xeon).", "melt, quench and vibrations of the glass with PET-MAD, on its energy's gradient, 6 runs (111 atoms): 4,230 to 4,331 s each on 4 vCPUs (AMD EPYC).", "r²SCAN relaxation of the glass in our DFT code, 6 runs (111 atoms): 90 to 473 s each on 16 vCPUs (AMD EPYC).", "levels of the glass in our DFT code, once with HSE06 and twice with dielectric-dependent PBE0, 6 runs (111 atoms): 248 to 349 s each on 16 vCPUs (AMD EPYC, Intel Xeon)."]}